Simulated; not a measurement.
{"formula": "Tm2Ni12P7", "space_group": "P-6", "property": "optical response and colour of a metal", "method": {"name": "r²SCAN", "program": "our DFT code", "known_error": "In our tests on 21 metals, its reflectance near 633 nm missed the measured one by 4 percentage points in the median, but by 19 to 28 in copper, TiN and AuAl₂, and in an earlier test by 38 in VN."}, "notes": ["The spectrum is that of independent particles, without local fields or spin–orbit coupling. The free electrons' damping isn't calculated, but taken as 0.1 eV. The transitions between bands are smeared by 0.1 eV, and their lifetimes, which would smooth peaks and dips, are left out.", "A reflectance is a flat surface's at normal incidence, and the colour is that of its mirror reflection in daylight. They and ε are means over polarisations. The film is free-standing and has that mean ε, and the sunlight is AM1.5G. The sphere is far smaller than the wavelength, and a value for a range is a mean over photon energy.", "The 4f electrons of Tm are held in the core, so every transition from or to them is missing.", "The lowest plasmon is taken as the first energy at which ε₁ rises through zero with an ε₂ under 2, or under 5 if that zero is sharp. The strongest peak of energy loss can lie far higher. Over 8 eV ε₁ often grazes zero, so the plasmon can be many eV wide, and another zero could have counted. Its energy hasn't been tested against measurement.", "The remaining notes are on the crystal's structure and ground state.", "Tm is calculated as trivalent, with its 4f electrons held in the core, so their moment and levels are left out. Its PAW file is pslibrary's, regenerated with an added f projector that was set by agreement with VASP."], "structure": {"cell": {"a": 8.953, "c": 3.641}, "sites": [["Tm", "1a", 0, 0, 0], ["Tm", "1d", "1/3", "2/3", 0.5], ["Ni", "3j", 0.1009, 0.3955, 0], ["Ni", "3j", 0.3919, 0.2109, 0], ["Ni", "3k", 0.0483, 0.7654, 0.5], ["Ni", "3k", 0.5448, 0.1173, 0.5], ["P", "1e", "2/3", "1/3", 0], ["P", "3j", 0.0752, 0.6286, 0], ["P", "3k", 0.2609, 0.0389, 0.5]], "relaxed_in": "r²SCAN", "starting_structure": "a calculated one from the Materials Project"}, "values": {"unscreened_plasma_energy_of_free_electrons_eV": 1.92, "least_unscreened_plasma_energy_over_polarisations_eV": 1.21, "polarisation_of_plasmon_and_onset": "along c", "lowest_plasmon_eV": 20.1, "interband_onset_eV": null, "reflectance_percent": {"450 nm": 40, "550 nm": 46, "633 nm": 49, "650 nm": 49}, "permittivity_at_633_nm": {"ε1": -0.17, "ε2": 14}, "interband_ε2": {"0.5 eV": 92, "0.75 eV": 47, "1 eV": 41, "1.25 eV": 28, "1.5 eV": 20, "2 eV": 14, "3 eV": 11, "5 eV": 7.1}, "plasmonic_quality_−ε1/ε2_at_633_nm": 0.01, "colour_CIELAB": {"L*": 73, "a*": 1, "b*": 6, "C*": 6}, "sunlight_absorbed_by_an_opaque_piece_percent": 46, "daylight_through_a_10_nm_film_percent": 33, "width_of_hyperbolic_range_eV": 0.0, "absorption_of_a_small_sphere_in_water_um2_per_um3": {"400 to 700 nm": 18, "700 to 1350 nm": 6.3}, "mean_interband_ε2_from_800_to_2500_nm": 41}, "ground_state": {"method": "r²SCAN", "program": "our DFT code", "energy_above_hull_meV_per_atom": 0, "magnetic_order_without_4f_moments": "none"}, "notes_on_the_results": {"notes": ["The free electrons' plasma energy is 1.92 eV (1.2 across c and 2.8 along c). The plasmon is given for light polarised along c, where the crystal conducts best. That polarisation's ε₁ first rises through zero at 1.59 eV, but with an ε₂ of 14 that is too damped to count as a plasmon. The lowest zero that is sharp, or has little loss, is the plasmon at 20.10 eV.", "Up to 8 eV, the mean ε₂ of the transitions between bands has a local peak of 8.2 at 6.2 eV. For light polarised along c, the ε₂ of the transitions between bands is already over 1 at 0.3 eV, the lowest energy that is looked at, so no onset is given. A clear window, in which it stays under 1 just above the plasmon, is looked for only where the plasmon lies under 5 eV.", "At 633 nm, by axis, ε is −1.9 + 15i across c and 3.4 + 13i along c. Depending on the polarisation, it reflects 52% across c and 42% along c, a contrast of 10 points.", "The absorption of a small sphere of it in water has no strong, clear peak between 0.5 and 5 eV, but rises to 52 μm² per μm³ by 5 eV. The sphere's plasmon needs ε₁ near −3.5 and a small ε₂.", "From 1.59 eV to 2.36 eV, ε₁ is negative for one polarisation and positive for another, and that is the widest of several such stretches. But to count as hyperbolic it has to be larger in size than ε₂ in both, and no such range is 0.05 eV wide. Within that stretch it comes nearest at 1.86 eV, where ε is −3.3 + 16i across c and 2.3 + 12i along c."]}, "run_times": {"this_property": ["Our DFT code, r²SCAN single point with independent-particle optics (21 atoms, 300 k-points, 290 bands, k·p interpolation between the k-points): 1.8 min on 16 vCPUs (AMD EPYC)."]}}